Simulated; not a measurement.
{"formula": "Rb4K2BiSb", "space_group": "P-6m2", "property": "refractive index and optical absorption", "method": {"name": "r²SCAN+rVV10 by independent particles, moved to HSE06's gap, without excitons, local fields, phonons or spin–orbit coupling", "program": "dft", "known_error": "In our test on PbTe, whose gap spin–orbit coupling nearly closes, this method falsely made it a solar cell of 28% efficiency."}, "notes": ["If p, d or f levels of Bi and Sb form a band edge, spin–orbit coupling mixes them, which can brighten a weak or forbidden transition, though not one that parity forbids, and can shrink the spread between polarisations.", "The onsets share the error of HSE06's gap. In our tests on 56 compounds of Tl, Pb or Bi, HSE06 without spin–orbit coupling missed the measured gap by 0.5 eV on average, and was usually too wide.", "The remaining notes are on the crystal's structure and ground state.", "The ground state's two gaps alone don't show whether spin–orbit coupling has inverted the bands.", "Without spin–orbit coupling, the gap in r²SCAN+rVV10 of a compound of Pb, Bi or Po can be far wider than the real one, as it is in PbTe and Bi₂Te₃.", "With spin–orbit coupling a gap in r²SCAN+rVV10 is usually too narrow, unless the bands are inverted, so it needn't be nearer the real one than the gap without."], "caution": "Some of these results are doubtful; see the notes after them.", "structure": {"cell": {"a": 6.172, "c": 11.324}, "sites": [["Rb", "2g", 0, 0, 0.3362], ["Rb", "2h", "1/3", "2/3", 0.1681], ["K", "1e", "2/3", "1/3", 0], ["K", "1f", "2/3", "1/3", 0.5], ["Bi", "1a", 0, 0, 0], ["Sb", "1d", "1/3", "2/3", 0.5]], "relaxed_in": "r²SCAN+rVV10", "starting_structure": "a calculated one from the Open Quantum Materials Database"}, "values": {"refractive_index_at_long_wavelengths": 2.65, "electronic_permittivity": 7.02, "refractive_index_at_589_nm": 2.7, "refractive_index_at_589_nm_by_polarisation": {"across c": 2.76, "along c": 2.58}, "birefringence_at_long_wavelengths": 0.154, "birefringence_at_589_nm": 0.18, "abbe_number": null, "onset_of_direct_absorption_at_1_per_μm_eV": 0.8, "onset_above_band_gap_eV": 0.22, "onset_of_direct_absorption_at_10_per_μm_eV": 1.8, "direct_absorption_at_589_nm_per_μm": 32, "efficiency_of_an_ideal_solar_cell_0.5_μm_thick_by_direct_absorption_percent": 15.9}, "ground_state": {"method": "r²SCAN+rVV10", "program": "dft", "energy_above_hull_meV_per_atom": 3, "magnetic_order": "none"}, "notes_on_the_results": {"notes": ["Spin–orbit coupling takes much of HSE06's gap, so this spectrum, which lacks it, may be far from the real one.", "Every transition is moved up by 0.16 eV, which makes the least direct gap 0.64 eV, as in HSE06. The band gap in HSE06 is 0.58 eV, and without phonons nothing is absorbed between the two.", "The transition across r²SCAN+rVV10's least direct gap, at Γ, is weak: its Kane energy 2|p|²/m is 0.18 eV, as a mean over polarisations (0.27 across c and 0.00 along c). That is summed over the 2 transitions within about 0.03 eV of the lowest. The first transition at that point whose mean Kane energy is 1 eV or more lies 0.09 eV higher.", "Some polarisation reaches 1 per μm at 0.74 eV, and at 0.85 eV all of them do, a spread of 0.11 eV. By axis, it is first reached at 0.85 eV across c and 0.74 eV along c.", "Up to 8 eV, the mean ε₂, smoothed by 0.1 eV, has peaks of 8.3 at 2.1 eV, 7.7 at 3.0 eV and 2.7 at 6.7 eV.", "Light of 589 nm lies above the direct gap, so the index there is the real part of a complex one, which we haven't tested and which can change fast with the wavelength. The mean index doesn't rise from 656 nm to 486, where it is 3.43 and 2.36, so it has no Abbe number.", "Sunlight (AM1.5G) offers 63.4 mA/cm² above the band gap of 0.58 eV, of which a film 500 nm thick on a mirror, with no reflection at its front, absorbs 56.1 by direct transitions. With only the radiative loss of a perfect absorber with that gap, a film's efficiency would be 15.9%.", "Spin–orbit coupling, which is left out, narrows the least direct gap by 0.43 eV, and may move the onsets by as much. A solar cell's efficiency could be far from this one.", "Spin–orbit coupling may invert these bands, which would make this spectrum's edge false."]}, "run_times": {"this_property": ["HSE06 single point with band energies (8 atoms, 75 k-points, bands at 5 k-points): 27 s on 16 vCPUs (AMD EPYC).", "r²SCAN+rVV10 single point with independent-particle optics (8 atoms, 144 k-points, 104 bands, k·p interpolation between the k-points): 47 s on 4 vCPUs (AMD EPYC).", "r²SCAN+rVV10 single point with independent-particle optics (8 atoms, 144 k-points, 1 k-point for the optics, 13 empty bands): 25 s on 4 vCPUs (AMD EPYC).", "Together these used 12 vCPU-minutes."]}}